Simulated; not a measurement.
{"material": "amorphous SiO₂/largely crystalline HfO₂ with an oxide layer of 75% Al and 25% Hg", "family": "dipole layers between amorphous silica and largely crystalline hafnia", "design": {"dopant": "Al", "codopant": "Hg", "share": 25}, "added_cations_1e14_per_cm2": {"Al": 5.44, "Hg": 1.81}, "method": "Learned potentials made this structure. NEP89 quenched the two films, and PET-MAD relaxed them, and then, with every mass set to 25 u, melted the middle of the stack at 5000 K, held it at 3200 K for 4.5 ps, cooled it to 1400 K in 9 ps and then to 100 K, and relaxed it. r²SCAN at 500 eV (PAW, Γ point, dipole correction) then relaxed it for up to 12 steps, towards 0.12 eV/Å. Atoms tagged 0 stayed where the potentials put them, and those tagged 2 moved as one body. The undoped stacks' and crystalline oxides' values were calculated beforehand in the DFT code, with the same PAW files. A threshold shift is the vacuum step of a blank, which is the same stack with a layer of HfO₂, less this stack's.", "check_against_measurements": "This method missed its check: for six elements, differences between mean shifts were 0.32 V off, where 0.25 was allowed and predicting no change gives 0.44. That supports a large change's direction, and not its size. The other quantities are unchecked. Measured with Al alone, in other stacks: +40 mV for each 10¹⁴/cm² (Suarez-Segovia et al., IEEE Electron Device Letters), and +0.12 V for 0.56 nm of its oxide (Zheng et al., IEEE Transactions on Electron Devices, 2022). No measured shift was compared for Hg.", "limits": "There is no silicon channel, gate metal or fixed charge, and the layer was put at the interface by hand. The potentials have no explicit long-range electrostatics. PET-MAD's energies favour large dipoles more than r²SCAN's do, so it probably exaggerates differences between layers. The slab's free faces can set its gap. The melt's height is fixed by an assumed volume for each oxide, which the added thickness mostly repeats.", "note": "This is one small glass. Its step scatters from glass to glass by 0.6 to 1.2 V, depending on the layer, so only the mean of many is a prediction. A state's shares are as the DFT code divides it among the atoms, and another division would give other shares.", "zero_of_the_shifts": "The blank only adds HfO₂ to HfO₂, which should shift nothing, yet its vacuum step lies 0.26 ± 0.05 V from that of the stack with no layer, for an unknown cause. So the zero of these shifts is unsure by about that much, and those from the blank were mostly more negative than the measured ones.", "threshold_shift_of_all_cells_V": {"mean": -0.363, "standard_error": 0.088, "cells": 101, "mean_from_the_stack_with_no_layer": -0.082}, "r2SCAN": {"vacuum_step_hafnia_less_silica_eV": -1.939, "slab_gap_eV": 3.183, "highest_filled_state_shares": {"Si": 0.0, "O": 0.83, "Hf": 0.05, "Hg": 0.11, "Al": 0.0}, "lowest_empty_state_shares": {"Si": 0.02, "O": 0.47, "Hf": 0.05, "Hg": 0.44, "Al": 0.02}, "threshold_shift_V": 0.431, "largest_force_left_eV_per_angstrom": 0.094, "dopants": {"Al": {"effective_coordination_number": 4.05, "oxygen_bond_angstrom": 1.772, "share_of_its_oxygens_on_Si": 0.48, "share_of_its_oxygens_on_Hf": 0.57}, "Hg": {"effective_coordination_number": 3.15, "oxygen_bond_angstrom": 2.134, "share_of_its_oxygens_on_Si": 0.57, "share_of_its_oxygens_on_Hf": 0.43}}, "Si_O_Si_bridges": 41, "oxygens_on_one_Si": 14, "O_O_bonds": 0}, "structure_from_the_learned_potentials": {"cell_angstrom": [10.5, 10.5, 29.0], "elements": "Si O O O O O O Si O Si O O Si O Si Si O O O O O O O Si O Si Si Si O Si O O Si O Si O O O Si Si O O O O O O Si Si O O O O O O Si Si O O O O O Si Si O O O O Si O Si O Si O Hf Hf O Hf Hf Hf O O Hf Hf O O Hf Hf O Hf O O O O O O O Hf O Hf Hf O O O Hf O O O O O O Hf O O Hf O O O Hf O O O Hf O O O Hf O Hf O O O O O O O Hf Hf O Hf Hf O O O O O Hg O Al O O Al O Al O O O Hg O Al Al Al O O", "tags": "0001010101010001011001101010100111000001011010011110001100101100101111101222212122212212112121222111122122112211111112222221122111212121122121111111111111111111111", "positions_angstrom": [[4.192, 7.309, 6.449], [10.113, 2.678, 7.125], [5.676, 0.878, 5.327], [3.753, 3.481, 10.27], [7.445, 2.252, 6.832], [4.339, 5.054, 12.375], [2.158, 2.069, 6.603], [5.37, 9.892, 11.245], [2.629, 6.923, 6.221], [3.625, 0.936, 16.605], [1.363, 6.406, 8.549], [2.271, 5.647, 10.831], [7.486, 5.762, 8.783], [6.693, 7.176, 8.67], [5.198, 10.013, 6.146], [7.923, 0.363, 9.879], [8.448, 8.192, 6.582], [7.854, 5.713, 10.368], [8.405, 7.88, 11.989], [10.499, 6.681, 6.181], [5.989, 3.708, 5.459], [1.896, 1.945, 11.205], [10.34, 6.948, 10.559], [3.377, 1.341, 7.399], [10.24, 7.996, 14.524], [1.363, 6.176, 6.921], [1.338, 7.985, 14.998], [5.959, 2.256, 6.209], [4.079, 10.398, 12.101], [1.162, 3.162, 7.285], [6.44, 9.789, 7.167], [6.432, 9.44, 12.363], [0.878, 5.82, 10.009], [8.646, 0.006, 11.273], [8.837, 1.728, 7.429], [5.156, 6.067, 6.089], [8.263, 9.516, 8.985], [6.666, 4.734, 7.829], [5.213, 7.354, 9.287], [9.7, 3.956, 11.722], [4.788, 8.552, 5.542], [1.682, 1.12, 13.713], [4.779, 5.941, 9.97], [4.737, 2.256, 7.309], [2.628, 3.468, 13.4], [1.644, 3.34, 8.84], [6.424, 5.077, 6.235], [1.608, 2.441, 12.71], [0.092, 2.818, 16.011], [5.215, 2.887, 13.676], [0.153, 3.12, 12.75], [8.926, 6.031, 8.1], [8.643, 1.626, 9.037], [3.774, 10.405, 6.815], [4.124, 4.061, 13.661], [8.945, 6.552, 11.3], [4.245, 7.67, 8.046], [7.83, 5.786, 5.734], [5.04, 8.591, 10.311], [1.404, 4.589, 6.598], [9.29, 5.401, 12.436], [8.042, 9.439, 12.357], [8.938, 6.659, 6.589], [8.978, 0.225, 6.817], [4.506, 2.109, 17.23], [2.813, 1.052, 8.896], [0.013, 4.444, 10.378], [2.571, 2.426, 9.824], [8.41, 3.065, 11.405], [3.774, 5.033, 10.854], [6.285, 0.444, 10.258], [8.029, 9.513, 7.375], [1.21, 8.736, 16.438], [9.611, 1.517, 23.247], [4.363, 9.35, 22.146], [0.864, 7.911, 23.67], [6.112, 1.515, 23.247], [0.866, 3.272, 18.007], [9.611, 6.766, 23.246], [6.258, 7.088, 17.824], [2.613, 8.234, 21.853], [7.861, 9.353, 22.149], [2.612, 6.763, 23.243], [4.313, 4.284, 19.965], [0.859, 5.471, 23.612], [0.862, 4.1, 22.144], [9.529, 5.787, 19.541], [7.857, 5.473, 23.619], [2.736, 0.391, 19.585], [0.953, 9.646, 19.952], [7.863, 2.665, 23.673], [7.765, 5.216, 16.731], [6.112, 2.986, 21.858], [4.324, 9.529, 20.037], [7.863, 7.915, 23.673], [4.361, 7.912, 23.672], [7.86, 4.103, 22.147], [3.429, 10.186, 17.733], [5.932, 5.728, 16.157], [6.005, 0.392, 19.579], [7.887, 9.988, 19.952], [2.612, 2.983, 21.852], [4.36, 2.662, 23.671], [4.463, 8.213, 18.139], [7.857, 0.224, 23.622], [9.6, 0.264, 21.662], [4.232, 1.634, 19.78], [2.555, 7.532, 18.401], [0.864, 2.662, 23.671], [2.607, 0.259, 21.661], [2.57, 5.78, 19.553], [5.765, 4.42, 17.949], [4.467, 6.844, 19.693], [7.887, 8.456, 18.154], [9.651, 9.681, 18.154], [0.772, 6.805, 19.865], [2.246, 8.852, 13.982], [0.862, 9.35, 22.145], [9.611, 8.238, 21.858], [6.107, 0.263, 21.662], [0.859, 0.221, 23.614], [4.362, 4.101, 22.144], [2.608, 5.509, 21.66], [7.832, 7.012, 19.794], [3.913, 0.336, 15.15], [6.112, 6.764, 23.246], [6.106, 5.512, 21.66], [6.171, 5.78, 19.553], [6.574, 2.182, 18.98], [1.038, 4.27, 19.93], [4.362, 0.221, 23.617], [7.665, 2.44, 16.203], [6.113, 8.236, 21.858], [9.304, 1.891, 18.171], [9.6, 5.513, 21.661], [7.776, 3.553, 17.825], [9.801, 0.508, 19.545], [9.612, 2.988, 21.858], [2.612, 1.514, 23.244], [0.68, 8.263, 18.301], [4.362, 5.47, 23.616], [2.112, 1.591, 16.641], [1.132, 1.625, 19.253], [9.733, 4.379, 18.101], [10.056, 0.39, 15.639], [8.594, 6.577, 14.668], [8.532, 9.952, 13.747], [3.188, 10.278, 13.646], [1.726, 6.435, 15.18], [2.312, 4.776, 17.618], [9.189, 1.743, 16.354], [7.821, 4.419, 19.94], [4.908, 2.988, 18.74], [6.095, 9.593, 18.077], [4.187, 6.874, 16.567], [4.114, 4.768, 15.15], [6.844, 3.026, 12.595], [6.625, 6.032, 14.389], [0.979, 1.412, 15.348], [9.264, 9.37, 15.158], [2.918, 5.698, 16.149], [9.584, 7.131, 17.974], [8.093, 8.696, 16.228]]}, "structure_after_r2SCAN": {"cell_angstrom": [10.5, 10.5, 29.0], "elements": "Si O O O O O O Si O Si O O Si O Si Si O O O O O O O Si O Si Si Si O Si O O Si O Si O O O Si Si O O O O O O Si Si O O O O O O Si Si O O O O O Si Si O O O O Si O Si O Si O Hf Hf O Hf Hf Hf O O Hf Hf O O Hf Hf O Hf O O O O O O O Hf O Hf Hf O O O Hf O O O O O O Hf O O Hf O O O Hf O O O Hf O O O Hf O Hf O O O O O O O Hf Hf O Hf Hf O O O O O Hg O Al O O Al O Al O O O Hg O Al Al Al O O", "tags": "0001010101010001011001101010100111000001011010011110001100101100101111101222212122212212112121222111122122112211111112222221122111212121122121111111111111111111111", "positions_angstrom": [[4.192, 7.309, 6.449], [10.113, 2.678, 7.125], [5.676, 0.878, 5.327], [3.774, 3.477, 10.228], [7.445, 2.252, 6.832], [4.474, 4.953, 12.324], [2.158, 2.069, 6.603], [5.461, 9.92, 11.177], [2.629, 6.923, 6.221], [4.027, 0.747, 16.447], [1.363, 6.406, 8.549], [2.364, 5.694, 10.846], [7.486, 5.762, 8.783], [6.693, 7.176, 8.67], [5.198, 10.013, 6.146], [7.976, 0.359, 9.876], [8.448, 8.192, 6.582], [7.894, 5.65, 10.361], [8.374, 7.834, 11.92], [10.499, 6.681, 6.181], [5.989, 3.708, 5.459], [1.924, 1.948, 11.186], [10.374, 6.928, 10.593], [3.377, 1.341, 7.399], [10.624, 7.789, 14.285], [1.363, 6.176, 6.921], [1.708, 7.79, 14.777], [5.959, 2.256, 6.209], [4.153, 10.474, 11.935], [1.162, 3.162, 7.285], [6.44, 9.789, 7.167], [6.482, 9.502, 12.356], [0.955, 5.848, 10.038], [8.688, -0.014, 11.271], [8.837, 1.728, 7.429], [5.156, 6.067, 6.089], [8.263, 9.516, 8.985], [6.666, 4.734, 7.829], [5.213, 7.354, 9.287], [9.885, 3.938, 11.769], [4.788, 8.552, 5.542], [1.9, 0.982, 13.608], [4.827, 5.928, 9.951], [4.737, 2.256, 7.309], [2.835, 3.329, 13.424], [1.644, 3.34, 8.84], [6.424, 5.077, 6.235], [1.753, 2.382, 12.719], [0.459, 2.516, 15.898], [5.387, 2.684, 13.487], [0.349, 3.164, 12.839], [8.926, 6.031, 8.1], [8.643, 1.626, 9.037], [3.774, 10.405, 6.815], [4.349, 3.896, 13.554], [8.966, 6.498, 11.304], [4.245, 7.67, 8.046], [7.83, 5.786, 5.734], [5.108, 8.593, 10.303], [1.404, 4.589, 6.598], [9.369, 5.362, 12.449], [8.091, 9.387, 12.332], [8.938, 6.659, 6.589], [8.978, 0.225, 6.817], [4.914, 1.928, 17.046], [2.813, 1.052, 8.896], [0.157, 4.446, 10.427], [2.584, 2.427, 9.804], [8.678, 2.962, 11.404], [3.838, 5.011, 10.832], [6.348, 0.472, 10.216], [8.029, 9.513, 7.375], [1.637, 8.471, 16.258], [10.108, 1.269, 23.065], [4.86, 9.102, 21.964], [1.361, 7.663, 23.488], [6.609, 1.267, 23.065], [1.34, 3.021, 17.832], [10.108, 6.518, 23.064], [6.716, 6.822, 17.65], [3.11, 7.985, 21.671], [8.358, 9.105, 21.967], [3.11, 6.515, 23.061], [4.808, 4.04, 19.778], [1.356, 5.222, 23.43], [1.359, 3.851, 21.962], [10.02, 5.51, 19.362], [8.354, 5.225, 23.437], [3.202, 0.161, 19.409], [1.446, 9.397, 19.77], [8.36, 2.417, 23.491], [8.219, 4.928, 16.459], [6.609, 2.737, 21.676], [4.806, 9.296, 19.849], [8.36, 7.666, 23.492], [4.858, 7.663, 23.49], [8.358, 3.855, 21.965], [3.909, 9.975, 17.55], [6.294, 5.526, 15.934], [6.481, 0.14, 19.403], [8.361, 9.724, 19.788], [3.109, 2.735, 21.67], [4.857, 2.414, 23.49], [4.946, 7.979, 17.97], [8.354, -0.024, 23.44], [10.097, 0.016, 21.48], [4.703, 1.395, 19.602], [3.033, 7.314, 18.25], [1.362, 2.413, 23.489], [3.105, 0.011, 21.479], [3.045, 5.563, 19.381], [6.275, 4.177, 17.776], [4.947, 6.601, 19.523], [8.358, 8.177, 17.999], [10.114, 9.401, 17.998], [1.248, 6.559, 19.698], [2.576, 8.712, 13.786], [1.36, 9.101, 21.963], [10.108, 7.99, 21.676], [6.604, 0.014, 21.48], [1.356, -0.028, 23.432], [4.859, 3.852, 21.963], [3.106, 5.261, 21.478], [8.318, 6.747, 19.614], [4.186, 0.206, 14.96], [6.609, 6.515, 23.064], [6.603, 5.264, 21.478], [6.644, 5.523, 19.371], [7.023, 1.929, 18.79], [1.511, 4.028, 19.748], [4.86, -0.028, 23.435], [8.066, 2.147, 16.039], [6.61, 7.988, 21.676], [9.693, 1.592, 18.022], [10.097, 5.265, 21.479], [8.233, 3.285, 17.632], [10.275, 0.239, 19.375], [10.109, 2.739, 21.676], [3.109, 1.266, 23.062], [1.146, 8.005, 18.123], [4.859, 5.221, 23.434], [2.499, 1.374, 16.574], [1.577, 1.387, 19.109], [10.188, 4.097, 17.924], [10.442, 0.069, 15.506], [9.212, 6.098, 14.866], [8.68, 9.797, 13.722], [3.393, 10.207, 13.479], [2.132, 6.239, 14.953], [2.735, 4.59, 17.44], [9.568, 1.416, 16.208], [8.306, 4.16, 19.761], [5.381, 2.746, 18.562], [6.586, 9.342, 17.904], [4.596, 6.72, 16.371], [4.482, 4.574, 15.046], [7.072, 2.851, 12.514], [7.017, 5.965, 14.285], [1.355, 1.114, 15.29], [9.598, 9.09, 14.949], [3.304, 5.559, 15.991], [10.072, 6.836, 17.794], [8.551, 8.318, 16.075]]}, "run_times": ["melt and quench of 2 cells with the learned potential PET-MAD, 64 runs (163 atoms): 2,232 to 5,127 s each on 4 vCPUs (AMD EPYC, Intel Xeon).", "r²SCAN relaxation, 123 runs (163 atoms): 96 to 1,731 s each on 16 vCPUs (AMD EPYC, Intel Xeon).", "HSE06 single point, 3 runs (163 atoms): 412 to 767 s each on 16 vCPUs (AMD EPYC, Intel Xeon)."]}